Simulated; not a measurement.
{"formula": "Ba3Ir2Sn4", "space_group": "C2/m", "property": "plasma frequency and Fermi velocity", "method": {"name": "r²SCAN", "program": "The DFT code and BoltzTraP2 26.3.1", "known_error": "In our tests on 28 metals, its plasma frequencies missed the measured ones by 13% in the median and were mostly too high, most of all in the magnets Fe and FeSn, at 1.7 and 2.6 times the measured."}, "notes": ["BoltzTraP2 interpolated the bands from 1640 irreducible k-points. The sums over the Fermi surface are at 300 K, without spin–orbit coupling. The plasma frequency is Drude's, unscreened. All electrons are taken to have one mean free path λ, which isn't calculated. Correlations that make electrons heavier are left out."], "structure": {"cell": {"a": 12.879, "b": 4.735, "c": 9.12, "beta": 102.38}, "sites": [["Ba", "2a", 0, 0, 0], ["Ba", "4i", 0.3969, 0, 0.3103], ["Ir", "4i", 0.2834, 0, 0.6255], ["Sn", "4i", 0.1275, 0, 0.3869], ["Sn", "4i", 0.2876, 0, 0.9168]], "relaxed_in": "r²SCAN", "starting_structure": "a calculated one from the Alexandria database"}, "values": {"plasma_frequency_eV": 2.42, "rms_fermi_velocity_1e5_m_per_s": 3.48, "resistivity_times_mean_free_path_1e-16_ohm_m2": 32.3, "lowest_plasma_frequency_eV": 1.72, "highest_plasma_frequency_eV": 2.9, "resistivity_times_mean_free_path_along_best_axis_1e-16_ohm_m2": 22.3, "resistivity_times_mean_free_path_along_worst_axis_1e-16_ohm_m2": 59.6}, "ground_state": {"method": "r²SCAN", "program": "dft", "energy_above_hull_meV_per_atom": 56, "magnetic_order": "none"}, "notes_on_the_results": {"notes": ["The plasma frequency is 2.90 eV along b, 2.49 at 3° from [10−1] and 1.72 at 17° from [101], with a root mean square of 2.42. On their own k-mesh, these sums have 0.56 states per eV and atom at the Fermi level.", "The resistivity times λ is 22.3 × 10⁻¹⁶ Ω m² along b, 32.1 at 8° from [10−1] and 59.6 at 11° from [101], with a harmonic mean of 32.3."]}, "run_times": {"this_property": ["r²SCAN single point with band energies, 7 runs (9 atoms, 200 k-points): from 14 s (bands at 86 k-points) to 58 s (bands at 1,640 k-points) on 16 vCPUs (AMD EPYC), summing to 2.9 min.", "BoltzTraP2, band interpolation and Boltzmann transport, 4 runs (9 atoms, 5 bands): from 2 s (86 irreducible k-points) to 10 s (1,640 irreducible k-points) on 4 vCPUs (AMD EPYC), summing to 17 s.", "Together these used 47 vCPU-minutes."]}}